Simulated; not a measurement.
{"formula": "RbYBeTe3", "space_group": "Cmcm", "property": "electric field gradients and quadrupole couplings", "method": {"name": "r²SCAN+rVV10", "program": "dft", "known_error": "In our tests on 74 crystals, 83 quadrupole couplings of various elements lay typically 10% from the measured ones, and within 25% four times in five, though small ones can be far off."}, "notes": ["The gradients are for atoms at rest. Vzz is the tensor's principal value of largest size. A coupling is the size of eQVzz/h, for the isotope's tabulated quadrupole moment Q (Stone, IAEA, INDC(NDS)-0833, 2021). A site's number counts its element's sites in the structure's order.", "Spin–orbit coupling is left out, which can move the gradients at and beside Te. In our tests it moved some heavy elements' by next to nothing, and Bi's in Bi₂Se₃ by over half.", "The remaining notes are on the crystal's structure and ground state.", "The gap in r²SCAN+rVV10 is typically 20 to 30% too narrow, by our tests.", "With spin–orbit coupling a gap in r²SCAN+rVV10 is usually too narrow, so it needn't be nearer the real one than the gap without."], "values": {"sites": {"Rb": {"Vzz_1e21_V_per_m2": -1.07, "asymmetry": 0.18, "Vzz_axis": "along b", "isotope": "87Rb", "quadrupole_coupling_size_MHz": 3.47, "highest_NQR_line_MHz": 1.74}, "Y": {"Vzz_1e21_V_per_m2": 3.0, "asymmetry": 0.44}, "Be": {"Vzz_1e21_V_per_m2": -0.26, "asymmetry": 0.73, "isotope": "9Be", "quadrupole_coupling_size_MHz": 0.337, "highest_NQR_line_MHz": 0.183}, "Te1": {"Vzz_1e21_V_per_m2": 17.5, "asymmetry": 0.4}, "Te2": {"Vzz_1e21_V_per_m2": 18.5, "asymmetry": 0.14}}}, "structure": {"cell": {"a": 4.282, "b": 15.957, "c": 11.548}, "sites": [["Rb", "4c", 0, 0.2587, 0.25], ["Y", "4a", 0, 0, 0], ["Be", "4c", 0, 0.5402, 0.25], ["Te", "4c", 0, 0.9431, 0.25], ["Te", "8f", 0, 0.3741, 0.5722]], "relaxed_in": "r²SCAN+rVV10", "starting_structure": "a calculated one from the Open Quantum Materials Database"}, "ground_state": {"method": "r²SCAN+rVV10", "program": "dft", "energy_above_hull_meV_per_atom": 40, "magnetic_order": "none"}, "run_times": {"this_property": ["r²SCAN+rVV10 single point with electric field gradients (12 atoms, 120 k-points): 43 s on 4 vCPUs (Intel Xeon)."]}}